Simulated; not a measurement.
{"formula": "Fr2KRuF6", "space_group": "Fm-3m", "property": "relaxed structure and formation energy", "method": {"name": "r²SCAN", "program": "dft", "known_error": "On oxides and halides in our tests, it missed measured formation enthalpies by 0.07 eV per atom and volumes by 1% on average."}, "notes": ["A learned potential took the relaxation's first steps, and DFT finished it. No distortion of lower symmetry was looked for, except any that an order of spins or orbitals brings, so the crystal may be unstable against one.", "The values with spin–orbit coupling rest on a further run, with no atom moved and the spins started along c. All the others leave it out.", "The hull is built from a list of measured and predicted phases of these elements, in the same method. Most of those were relaxed by a learned potential and then loosely by DFT, which in a few left the potential's cell as it was.", "The formation energy is relative to bcc Fr (a calculated form, as the solid has never been made), bcc K, hcp Ru and F₂ molecules.", "Our list of phases has no other structure of this formula, so none was compared.", "Nearly all the compounds of Fr from which the hull is built are copies of like elements' compounds, so a missing competing phase is likelier than usual.", "Francium has no stable isotope, so this crystal is radioactive.", "The magnetic orders were compared without spin–orbit coupling, which is strong on Ru, and can change which is lowest.", "r²SCAN can choose the wrong magnetic order, or give one to a crystal that really has none."], "caution": "Some of these results are doubtful; see the notes after them.", "structure": {"cell": {"a": 9.189}, "sites": [["Fr", "8c", 0.25, 0.25, 0.25], ["K", "4a", 0, 0, 0], ["Ru", "4b", 0.5, 0.5, 0.5], ["F", "24e", 0.2811, 0, 0]], "relaxed_in": "r²SCAN", "before_relaxation": {"source": "a guess, made by putting other elements into another crystal's structure, with its cell estimated from like compounds, by learned potentials and a fit to DFT's volumes", "space_group": "Fm-3m", "cell": {"a": 9.198}, "sites": [["Fr", "8c", 0.25, 0.25, 0.25], ["K", "4a", 0, 0, 0], ["Ru", "4b", 0.5, 0.5, 0.5], ["F", "24e", 0.2785, 0, 0]]}}, "values": {"formation_energy_eV_per_atom": -2.628, "energy_above_hull_meV_per_atom": 0, "band_gap_eV": 0.81, "gap_is_direct": true, "least_direct_gap_eV": 0.81, "density_g_per_cm3": 5.99, "volume_Å3_per_atom": 19.4, "magnetic_order": "ferromagnetic", "kind_of_order_is_decided_in_this_method": false, "net_moment_μB_per_formula_unit": 1.0, "formation_energy_with_spin_orbit_eV_per_atom": -2.629, "band_gap_with_spin_orbit_eV": 0.79, "dimensions_of_bonding": 3, "is_polar": false, "nearest_neighbours_Å": {"Ru–F": 2.01, "K–F": 2.58, "Fr–F": 3.26}, "neighbours": {"Fr": "12 F at 3.26 Å [FrF₁₂ cuboctahedron]", "K": "6 F at 2.58 Å [KF₆ octahedron]", "Ru": "6 F at 2.01 Å [RuF₆ octahedron]", "F": "1 Ru at 2.01 Å, 1 K at 2.58 Å and 4 Fr at 3.26 Å"}, "shortest_distances_of_other_pairs_Å": {"Fr–K": 3.98, "Fr–Ru": 3.98}, "lowest_mixture_of_other_formulas": [{"formula": "Fr3RuF7", "space_group": "P4/mbm", "share_of_atoms": 0.55, "formation_energy_eV_per_atom": -2.615, "structure_is_by_analogy": true}, {"formula": "Fr2RuF6", "space_group": "P-3m1", "share_of_atoms": 0.225, "formation_energy_eV_per_atom": -2.575, "structure_is_by_analogy": true}, {"formula": "KF", "space_group": "Fm-3m", "share_of_atoms": 0.2, "formation_energy_eV_per_atom": -2.929, "structure_is_from": "the Materials Project"}, {"formula": "Ru", "share_of_atoms": 0.025}], "energy_above_that_mixture_meV_per_atom": -24}, "notes_on_the_results": {"notes": ["Another state ties with parallel spins, which are shown by convention.", "The lowest orders that were compared lie within 1 meV per magnetic atom of each other, so in this method the crystal would order only below about 10 K, if at all, unless other pairs of spins couple more strongly.", "The relaxed crystal is itself among the listed phases, one built by analogy with a form of Cs₂KRuF₆.", "The magnetic order is undecided, since the lowest states are too close to rank with confidence.", "A distortion to a lower symmetry strains the crystal by up to 0.9% and shifts atoms by up to 0.03 Å, which is averaged out in the structure that is given. Before that averaging, Ru has 6 F (4 at 1.99 and 2 at 2.06 Å).", "The band gap is direct, at X. Both edges of the gap belong to the minority spin.", "Without a U, the gap in r²SCAN of a compound with moments on an open d shell can be several times too narrow."]}, "run_times": {"relaxation_and_ground_state": ["The learned potential PET-MAD, first guess at the structure, which DFT may not use (10 atoms): 11 s on 4 vCPUs (AMD EPYC).", "r²SCAN single point, 13 runs: from 3 s (10 atoms, 5×5×5 k-mesh, light settings) to 41 s (10 atoms, 8×8×8 k-mesh, spin-polarised) on 4 vCPUs, summing to 3.1 min.", "r²SCAN single point, 6 runs (20 atoms, spin-polarised): from 7 s (108 k-points, light settings) to 51 s (108 k-points) on 16 vCPUs, summing to 1.8 min.", "r²SCAN relaxation, 3 runs (spin-polarised): from 28 s (10 atoms, 6×6×6 k-mesh, 6 steps) to 49 s (20 atoms, 49 k-points, 4 steps) on 16 vCPUs (Intel Xeon), summing to 2.0 min.", "r²SCAN single point with band energies (10 atoms, 200 k-points, bands at 70 k-points, spin-polarised): 16 s on 16 vCPUs (Intel Xeon).", "r²SCAN single point with band energies, 2 runs (10 atoms, spin-polarised): 26 s (75 k-points, bands at 11 k-points) and 66 s (200 k-points, bands at 7 k-points) on 4 vCPUs (Intel Xeon).", "r²SCAN+SOC single point with band energies (10 atoms, 75 k-points, bands at 11 k-points): 29 s on 16 vCPUs (AMD EPYC).", "Together these used 92 vCPU-minutes."]}}